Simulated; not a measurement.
{"film": "amorphous In–Zn oxide (In:Zn = 1:2)", "defect": "one added H", "method": "Plane-wave PAW DFT in VASP 6.6.1, with the potentials In_d, Ga_d_GW, Zn, O and H, at 450 eV, in a periodic amorphous cell of about 72 metal atoms, made self-consistent at the one k-point (¼, ¼, ¼). Each run begins with a rough one in PBEsol, which in a charged cell gives a BRMIX warning, as it starts from neutral atoms. Every run is a single point at a structure that r²SCAN relaxed in our DFT code, in a cell that a learned potential had quenched. A defect's structure is a minimum from a search about one site. It needn't be the lowest there, nor its charge the stable one. The cell has one defect for about 100 O, and a uniform background cancels any charge. Its O are matched to the perfect film's by the least movement, which also names any vacant site, and a distance from the defect is from the nearest of that site and its H. The O K edge is the absorption of X-rays by one O's 1s electron, in the dipole approximation, as the mean of three polarisations. The cell is made self-consistent, without spin, with a whole 1s electron or half of one taken from that O and from the cell, in the meta-GGA r²SCAN or LAK. With that density held, the empty levels are found at four special k-points. A line's energy is its level, plus the cost in total energy of the whole hole in the same functional, plus one constant for each method, which puts crystalline ZnO's highest peak at 537.6 eV, the median of seven published spectra, which span 1.1 eV. Lines are Gaussians, 1 eV wide at half height, and there are no vibrations or excitations of a second electron. Everything is for 528 to 548 eV. The edge is where the cross-section first reaches 0.25 Mb, the mean energy is weighted by it, and a peak is a maximum that stands out by 3% of the highest. An initial-state shift is the depth of r²SCAN's 1s level with no hole, less the mean in the perfect cell. For that, the levels of the half of the atoms that lie furthest from the defect are aligned with the perfect cell's. The O is the hydroxyl's, or at a vacancy the one within 4 Å whose level the vacancy changes most, up or down. It's compared with the O at the same site of the perfect film. A film's spectrum would be the mean over all its O. The initial-state shifts aren't corrected for the charged defect's periodic images or background. In, Ga and Zn count as bonded to O within 2.65, 2.35 and 2.5 Å, and to H within 2.45, 2.2 and 2.25, and H to O within 1.3.", "film's_making": "The film is modelled by 7 cubic, periodic and stoichiometric cells of 156 atoms, with no surface and no hydrogen of their own. A learned potential cooled each from a melt, at 10 K/ps from 1,900 to 700 K, at no pressure. 1 more of this film's cells was dropped for beginning to crystallise. r²SCAN relaxed the cells to zero pressure, though a cube keeps a shear stress of about 1 GPa, and aged them: it put a vacancy (neutral, and +2) or a proton at each O, or a hydride beside each metal atom, relaxed, undid that and relaxed again, and kept any form that was over 0.04 eV lower with no O–O or metal–metal bond. A wider search can still find lower ones. A sputtered or ALD film isn't made so, and its structure may differ.", "known_errors": "At three sites in r²SCAN with a whole hole, a 3×3×3 mesh in place of the four k-points changed the cross-section by 1% on average, and moved the edge and peaks by at most 0.1 eV, though a faint peak can come or go. No larger cell was tried, and no second code has repeated a spectrum.", "lab_check": "Six measured peaks of crystalline β-Ga₂O₃, In₂O₃ and Mg(OH)₂ were compared with our nearest ones. On the scale that we had fixed beforehand, from the highest peaks of ZnO and MgO, r²SCAN's with a whole hole were 1.0 eV off on average, or 30% of the peaks' spacing, which misses our bar of 15%. That matched different peaks of MgO, so after seeing the spectra we set the scale here on ZnO alone. On it the miss is 0.5 eV (15%) with a whole hole in either functional, which is no fresh test. Half a hole does as well on the oxides, but gives no separate first peak in the hydroxide. The heights weren't checked, and we found no measured spectrum of a film like these or of a defect.", "series": "O K edges: added H atoms in amorphous In–Zn oxide (In:Zn = 1:2)", "cell": {"name": "cell 1, site 98", "atoms_with_no_defect": "In24 Zn48 O84", "side_Å": 12.46, "film's_density_g/cm³": 6.17}, "charge": "+1", "hydrogen_is": "a hydroxyl", "atoms_within_4_Å_of_the_defect_or_described_below,_by_their_numbers_in_this_cell,_xyz_in_Å": "H 156: 0.00 0.00 0.00; O 74: 0.95 0.21 -0.01; O 87: -2.15 -0.46 0.22; O 151: -0.84 -0.31 -2.21; Zn 26: 1.28 0.85 1.90; Zn 52: -2.07 0.89 -1.23; Zn 64: 0.88 2.40 -0.45; In 0: -1.27 -2.10 -1.11; Zn 36: 1.31 0.18 -2.42; Zn 33: -1.99 0.64 1.82; O 72: -0.28 0.05 2.76; In 6: 2.23 -1.68 -0.12; O 116: -1.05 2.56 -0.86; O 120: 1.55 -2.01 1.83; O 98: 0.68 -2.64 -1.65; In 20: -0.49 -2.01 2.48; O 83: 1.29 2.82 1.32; O 76: 1.32 2.13 -2.32; O 118: -1.34 -3.04 0.90; O 117: 2.97 -0.72 -1.83; O 99: -1.50 2.50 2.25; Zn 46: -3.17 -2.15 1.01; Zn 34: -0.52 2.73 -2.84", "about_this_form": ["A wider search in r²SCAN has since found a lower form at this site and charge."], "O": "atom 74", "is": "a hydroxyl's O", "neighbours_(and_how_many_O_each_metal_has)": "Zn at 2.05 Å (4 O), Zn at 2.23 Å (4 O), In at 2.29 Å (6 O), Zn at 2.44 Å (5 O); H at 0.972 Å", "from_the_defect_Å": 0.97, "in_the_perfect_film": "Zn at 1.96 Å (4 O), Zn at 1.99 Å (4 O), In at 2.17 Å (6 O), Zn at 2.21 Å (5 O)", "moved_from_there_Å": 0.18, "initial-state_shift_in_r²SCAN_eV": 1.3, "of_which_the_change_from_the_perfect_film_eV": 1.63, "absorption_in_the_perfect_film": {"cross-section_in_Mb_at_every_0.5_eV_from_528_eV": {"r²SCAN, whole hole": "0.00 0.00 0.00 0.00 0.01 0.04 0.11 0.24 0.38 0.55 0.72 0.78 0.83 0.90 0.94 0.89 0.83 0.79 0.83 0.86 0.77 0.63 0.55 0.48 0.42 0.45 0.50 0.52 0.51 0.46 0.44 0.43 0.36 0.34 0.37 0.36 0.31 0.30 0.29 0.28 0.26", "r²SCAN, half a hole": "0.00 0.00 0.00 0.01 0.04 0.10 0.19 0.29 0.40 0.53 0.64 0.74 0.80 0.89 0.99 1.04 0.96 0.91 1.01 1.08 0.98 0.84 0.71 0.59 0.56 0.61 0.64 0.67 0.66 0.61 0.58 0.49 0.43 0.45 0.44 0.39 0.36 0.35 0.33 0.30 0.26", "LAK, whole hole": "0.00 0.00 0.00 0.00 0.01 0.04 0.13 0.26 0.40 0.57 0.71 0.76 0.82 0.89 0.90 0.85 0.79 0.76 0.80 0.81 0.73 0.61 0.53 0.46 0.41 0.44 0.49 0.51 0.50 0.46 0.44 0.41 0.35 0.33 0.36 0.35 0.30 0.29 0.29 0.27 0.25"}, "peaks_in_eV_(and_Mb)": {"r²SCAN, whole hole": "534.9 (0.94), 537.4 (0.86), 541.5 (0.52), 545.2 (0.37)", "r²SCAN, half a hole": "535.4 (1.04), 537.4 (1.08), 541.6 (0.67)", "LAK, whole hole": "534.8 (0.91), 537.3 (0.82), 541.7 (0.51), 545.2 (0.36)"}, "edge_eV": {"r²SCAN, whole hole": 531.53, "r²SCAN, half a hole": 531.3, "LAK, whole hole": 531.46}, "mean_energy_eV": {"r²SCAN, whole hole": 538.33, "r²SCAN, half a hole": 538.53, "LAK, whole hole": 538.3}}, "absorption_with_the_defect": {"cross-section_in_Mb_at_every_0.5_eV_from_528_eV": {"r²SCAN, whole hole": "0.00 0.00 0.00 0.00 0.00 0.00 0.00 0.00 0.01 0.05 0.12 0.24 0.43 0.64 0.90 1.11 1.21 1.24 1.36 1.30 1.14 1.09 0.99 0.83 0.67 0.57 0.48 0.42 0.40 0.42 0.44 0.45 0.44 0.39 0.36 0.37 0.34 0.29 0.30 0.31 0.29", "r²SCAN, half a hole": "0.00 0.00 0.00 0.00 0.00 0.00 0.00 0.00 0.02 0.05 0.12 0.21 0.31 0.43 0.56 0.72 0.89 1.03 1.18 1.25 1.37 1.45 1.44 1.27 1.04 0.85 0.69 0.60 0.59 0.60 0.61 0.61 0.56 0.49 0.48 0.45 0.39 0.38 0.39 0.36 0.32", "LAK, whole hole": "0.00 0.00 0.00 0.00 0.00 0.00 0.00 0.00 0.01 0.05 0.13 0.25 0.43 0.64 0.90 1.11 1.23 1.24 1.30 1.28 1.09 1.03 0.97 0.83 0.67 0.57 0.48 0.42 0.39 0.39 0.41 0.43 0.44 0.40 0.35 0.36 0.36 0.30 0.28 0.30 0.29"}, "peaks_in_eV_(and_Mb)": {"r²SCAN, whole hole": "537.1 (1.37), 543.6 (0.45)", "r²SCAN, half a hole": "538.7 (1.46)", "LAK, whole hole": "537.2 (1.33), 543.9 (0.44)"}, "edge_eV": {"r²SCAN, whole hole": 533.52, "r²SCAN, half a hole": 533.71, "LAK, whole hole": 533.51}, "mean_energy_eV": {"r²SCAN, whole hole": 539.12, "r²SCAN, half a hole": 539.81, "LAK, whole hole": 539.1}}, "change_from_the_perfect_film_eV": {"edge": {"r²SCAN, whole hole": 1.99, "r²SCAN, half a hole": 2.41, "LAK, whole hole": 2.04}, "mean energy": {"r²SCAN, whole hole": 0.79, "r²SCAN, half a hole": 1.28, "LAK, whole hole": 0.81}}, "run_times": ["r²SCAN ground state, with core levels and field gradients, in VASP, 2 runs (156 to 157 atoms): 490 to 585 s each on 16 vCPUs (AMD EPYC).", "r²SCAN single point with a core hole, and its absorption at that density, in VASP, 2 runs (156 to 157 atoms): 1,106 to 1,182 s each on 16 vCPUs (AMD EPYC).", "r²SCAN single point with half a core hole, and its absorption at that density, in VASP, 2 runs (156 to 157 atoms): 1,420 to 1,702 s each on 16 vCPUs (AMD EPYC, Intel Xeon).", "LAK single point with a core hole, and its absorption at that density, in VASP, 2 runs (156 to 157 atoms): 3,539 to 3,654 s each on 16 vCPUs (AMD EPYC).", "LAK ground state, with core levels and field gradients, in VASP, 2 runs (156 to 157 atoms): 807 to 831 s each on 16 vCPUs (AMD EPYC)."]}